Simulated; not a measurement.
{"formula": "BaPd4As3", "space_group": "P4/mmm", "property": "orbital make-up of the electronic states", "method": {"name": "r²SCAN, with Löwdin's projections of the states", "program": "our DFT code", "known_error": "In our tests on 61 crystals, our DFT code and VASP agreed within 0.05 eV on a centre and 1 point on a share nine times in ten, but another choice of orbitals often changes a share by 10 to 60% of itself, and typically moves a centre by 0.1 eV, or by 0.3 for an early metal's d and 0.7 for a metal's p."}, "notes": ["Our DFT code projects the states on free atoms' orbitals, made orthogonal by Löwdin's method, and our own script averages over energy, so counts and shares are approximate.", "A shell's centre is the mean energy of the middle 80% of its filled states, over all its element's atoms, and its marks are the means around their 10% and 90% points. Its count includes its share of the bonds, so a formally empty shell has one too.", "Energies are from the Fermi level, and states are counted down to −12 eV, or −17 for Ba 5p, As 4s and As 4p. A shell may have gaps between its marks, so its centre is a mean and needn't be a level. Weight in a distant band can pull a mark far out, and the centre too.", "Densities of states are of both spins, and are converged to about 5%, except beside narrow peaks and in dips. Those at the Fermi level are averaged over about 0.1 eV, so beside a steep edge they take in its tail.", "The rest of the states lies in shells that aren't named, such as most elements' outer s, or in no orbital, as between the atoms. Most metals' empty p shells aren't projected on, so their neighbours' counts and shares take in part of that weight.", "The empty d shell of Ba is projected on for the shares, and not for the counts.", "The d shell of Ba is wide enough to take in part of the neighbours' states, so its weight at the Fermi level can be too high.", "These states are calculated without spin–orbit coupling, which would split Ba 5p."], "structure": {"cell": {"a": 4.192, "c": 9.336}, "sites": [["Ba", "1a", 0, 0, 0], ["Pd", "4i", 0, 0.5, 0.3429], ["As", "1b", 0, 0, 0.5], ["As", "2h", 0.5, 0.5, 0.1961]], "relaxed_in": "r²SCAN", "starting_structure": "a calculated one from the Alexandria database"}, "values": {"filled_shells": {"Ba 5p": {"electrons_per_atom": 6.0, "centre_eV": -13.96, "lower_mark_eV": -14.3, "upper_mark_eV": -13.3}, "Pd 4d": {"electrons_per_atom": 9.2, "centre_eV": -3.4, "lower_mark_eV": -5.2, "upper_mark_eV": -1.6}, "As 4s": {"electrons_per_atom": 1.7, "centre_eV": -11.43, "lower_mark_eV": -12.8, "upper_mark_eV": -5.1}, "As 4p": {"electrons_per_atom": 3.8, "centre_eV": -3.76, "lower_mark_eV": -6.0, "upper_mark_eV": -0.6}}, "states_at_the_fermi_level_per_eV_per_atom": 0.53, "mean_states_per_eV_per_atom_in_ranges_from_the_fermi_level": {"−1.5 to 0 eV": 0.58, "−0.3 to 0 eV": 0.59, "0 to 0.3 eV": 0.54, "0 to 1.5 eV": 0.48}, "shares_at_the_fermi_level_percent": {"As 4p": 43, "Pd 4d": 40, "Ba 5d": 7, "As 4s": 2, "the rest": 7}, "states_at_the_fermi_level_per_eV_per_atom_of_its_element": {"Ba 5d": 0.31, "Pd 4d": 0.42, "As 4s": 0.031, "As 4p": 0.6}}, "ground_state": {"method": "r²SCAN", "program": "our DFT code", "energy_above_hull_meV_per_atom": 67, "magnetic_order": "none"}, "notes_on_the_results": {"notes": ["Within 1.5 eV of the Fermi level the density of states, per eV and atom and averaged over about 0.1 eV, is highest (0.76) at −0.50 eV. It stays above half of that from −1.58 to +1.13 eV, which reaches beyond those 1.5 eV. Within 1.5 eV of the Fermi level it is lowest (0.36) at +1.20 eV."]}, "run_times": {"this_property": ["Our DFT code, r²SCAN single point with density of states, 2 runs (8 atoms, 324 k-points, 1,792-point k-mesh for the density of states): 10 to 13 s each on 16 vCPUs.", "Of these, the runs added for the analysis of the shells (methods run: r²SCAN) used 2.7 vCPU-minutes.", "Of these, the runs added for the analysis of the Fermi level (methods run: r²SCAN) used 3.5 vCPU-minutes.", "A calculation may also rest on runs that weren't added for it."]}}